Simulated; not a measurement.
{"formula": "TlTaWO6", "space_group": "Ima2", "property": "Bader charges", "method": {"name": "r²SCAN, with Bader's analysis of the density", "program": "our DFT code", "known_error": "In our tests on over 100 crystals, our DFT code's and VASP's mean charges of an element differed by 0.01 e in the median, and by about 0.3 e at most, in perchlorates, where our DFT code's match a calculation with all the electrons."}, "notes": ["Sites are numbered by element in the order of the structure's list, and are given only where an element's atoms differ by 0.05 e or more.", "A Bader charge is not an oxidation state: in a salt it's usually smaller, and in an alloy it also counts how the atoms share the space.", "Our own script averages the atoms' charges, and gives any maximum of the density on a bond between two like atoms of a non-metal or metalloid to those atoms.", "The values leave out spin–orbit coupling.", "The remaining notes are on the crystal's structure and ground state.", "In a wide-gap oxide of Ti, V, Nb, Ta, Mo or W, the gap in r²SCAN is typically 0 to 15% below the measured edge of absorption, by our tests.", "With spin–orbit coupling a gap in r²SCAN is usually too narrow, so it needn't be nearer the real one than the gap without."], "caution": "The crystal's structure or ground state is in some doubt; see the notes after the results.", "values": {"mean_charges_e": {"Tl": 0.87, "Ta": 3.06, "W": 3.15, "O": -1.18}, "charges_of_unlike_sites_e": {"O1": -1.25, "O2": -1.06, "O3": -1.19, "O4": -1.19}, "mean_basin_volumes_Å3": {"Tl": 33.9, "Ta": 9.0, "W": 8.9, "O": 14.7}}, "structure": {"cell": {"a": 7.339, "b": 10.179, "c": 7.562}, "sites": [["Tl", "4b", 0.25, 0.1465, 0], ["Ta", "4a", 0, 0, 0.3906], ["W", "4b", 0.25, 0.7429, 0.1666], ["O", "4b", 0.25, 0.0673, 0.3701], ["O", "4b", 0.25, 0.6809, 0.3839], ["O", "8c", 0.0686, 0.629, 0.696], ["O", "8c", 0.0696, 0.6291, 0.0648]], "relaxed_in": "r²SCAN", "starting_structure": "a calculated one from the Materials Project"}, "ground_state": {"method": "r²SCAN", "program": "our DFT code", "energy_above_hull_meV_per_atom": 0, "magnetic_order": "none"}, "notes_on_the_results": {"notes": ["The remaining notes are on the crystal's structure and ground state.", "The crystal's relaxation moved far from the starting structure."]}, "run_times": {"this_property": ["Our DFT code, r²SCAN single point with Bader charges (18 atoms, 5×5×5 k-mesh): 23 s on 4 vCPUs (AMD EPYC)."]}}